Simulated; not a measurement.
{"formula": "VRuSb", "space_group": "F-43m", "property": "Mössbauer parameters", "of": {"nucleus": "99Ru"}, "method": {"name": "r²SCAN", "program": "dft", "known_error": "In our tests its isomer shifts missed 11 measured ones by 0.06 mm/s on average, of a range of 1.9."}, "notes": ["The parameters are for atoms at rest. Velocities are for the γ ray of 89.4 keV.", "The isomer shift is against Ru metal, from the density at the nucleus by a straight line that is fitted to the measured shifts of 11 sites. Four of those are complex ions, which we calculated in salts of our own choice.", "The values leave out spin–orbit coupling."], "caution": "The crystal's structure or ground state is in some doubt; see the notes after the results.", "structure": {"cell": {"a": 6.007}, "sites": [["V", "4a", 0, 0, 0], ["Ru", "4c", 0.25, 0.25, 0.25], ["Sb", "4b", 0.5, 0.5, 0.5]], "relaxed_in": "r²SCAN", "starting_structure": "a calculated one from the Materials Project"}, "values": {"sites": {"Ru": {"isomer_shift_mm_per_s": -0.16, "quadrupole_coupling_mm_per_s": 0}}}, "ground_state": {"method": "r²SCAN", "program": "dft", "energy_above_hull_meV_per_atom": 14, "magnetic_order": "none"}, "notes_on_the_results": {"notes": ["By Löwdin's projections, Ru's d orbitals hold 7.59 electrons. These counts move charge from anions to cations, so they compare only between sites with like neighbours, and to about 0.03 electron.", "The remaining notes are on the crystal's structure and ground state.", "In r²SCAN, a gap as narrow as this crystal's is often half the real one, or less."]}, "run_times": {"this_property": ["r²SCAN single point with electric field gradients (3 atoms, 9×9×9 k-mesh): 5 s on 4 vCPUs (AMD EPYC).", "r²SCAN single point (3 atoms, 9×9×9 k-mesh): 4 s on 4 vCPUs (AMD EPYC).", "Together these used 36 vCPU-seconds."]}}